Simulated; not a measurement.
{"formula": "Y3Rh3InSn2", "space_group": "Amm2", "property": "orbital make-up of the electronic states", "method": {"name": "r²SCAN, with Löwdin's projections of the states", "program": "our DFT code", "known_error": "In our tests on 61 crystals, our DFT code and VASP agreed within 0.05 eV on a centre and 1 point on a share nine times in ten, but another choice of orbitals often changes a share by 10 to 60% of itself, and typically moves a centre by 0.1 eV, or by 0.3 for an early metal's d and 0.7 for a metal's p."}, "notes": ["Our DFT code projects the states on free atoms' orbitals, made orthogonal by Löwdin's method, and our own script averages over energy, so counts and shares are approximate.", "A shell's centre is the mean energy of the middle 80% of its filled states, over all its element's atoms, and its marks are the means around their 10% and 90% points. Its count includes its share of the bonds, so a formally empty shell has one too.", "Energies are from the Fermi level, and states are counted down to −12 eV, or −17 for Y 4d, In 5s, In 5p, Sn 5s and Sn 5p. A shell may have gaps between its marks, so its centre is a mean and needn't be a level. Weight in a distant band can pull a mark far out, and the centre too.", "Densities of states are of both spins, and are converged to about 5%, except beside narrow peaks and in dips. Those at the Fermi level are averaged over about 0.1 eV, so beside a steep edge they take in its tail.", "The rest of the states lies in shells that aren't named, such as most elements' outer s, or in no orbital, as between the atoms. Most metals' empty p shells aren't projected on, so their neighbours' counts and shares take in part of that weight.", "The d shell of Y is wide enough to take in part of the neighbours' states, so its weight in the filled states and at the Fermi level can be too high.", "These states are calculated without spin–orbit coupling, which would split In 5p and Sn 5p."], "structure": {"cell": {"a": 3.834, "b": 13.045, "c": 7.565}, "sites": [["Y", "2a", 0, 0, 0], ["Y", "4d", 0, 0.204, 0.3932], ["Rh", "2a", 0, 0, 0.5988], ["Rh", "4e", 0.5, 0.1689, 0.0913], ["In", "2b", 0.5, 0, 0.333], ["Sn", "4e", 0.5, 0.1294, 0.7241]], "relaxed_in": "r²SCAN", "starting_structure": "a calculated one from the Open Quantum Materials Database"}, "values": {"filled_shells": {"Y 4d": {"electrons_per_atom": 2.0, "centre_eV": -2.36, "lower_mark_eV": -5.8, "upper_mark_eV": -0.4}, "Rh 4d": {"electrons_per_atom": 8.5, "centre_eV": -2.29, "lower_mark_eV": -3.6, "upper_mark_eV": -1.1}, "In 5s": {"electrons_per_atom": 1.1, "centre_eV": -5.92, "lower_mark_eV": -7.2, "upper_mark_eV": -2.2}, "In 5p": {"electrons_per_atom": 2.1, "centre_eV": -2.46, "lower_mark_eV": -5.4, "upper_mark_eV": -0.4}, "Sn 5s": {"electrons_per_atom": 1.3, "centre_eV": -7.88, "lower_mark_eV": -9.2, "upper_mark_eV": -3.9}, "Sn 5p": {"electrons_per_atom": 2.8, "centre_eV": -2.91, "lower_mark_eV": -5.0, "upper_mark_eV": -0.5}}, "states_at_the_fermi_level_per_eV_per_atom": 0.74, "mean_states_per_eV_per_atom_in_ranges_from_the_fermi_level": {"−1.5 to 0 eV": 0.66, "−0.3 to 0 eV": 0.59, "0 to 0.3 eV": 0.68, "0 to 1.5 eV": 0.4}, "shares_at_the_fermi_level_percent": {"Y 4d": 37, "Rh 4d": 23, "Sn 5p": 18, "In 5p": 13, "Sn 5s": 1, "the rest": 8}, "states_at_the_fermi_level_per_eV_per_atom_of_its_element": {"Y 4d": 0.81, "Rh 4d": 0.51, "In 5s": 0.025, "In 5p": 0.86, "Sn 5s": 0.028, "Sn 5p": 0.61}}, "ground_state": {"method": "r²SCAN", "program": "our DFT code", "energy_above_hull_meV_per_atom": 6, "magnetic_order": "none"}, "notes_on_the_results": {"notes": ["Within 1.5 eV of the Fermi level the density of states, per eV and atom and averaged over about 0.1 eV, is highest (0.84) at the lower end of that range. Within 1.5 eV of the Fermi level it is lowest (0.23) at +1.15 eV."]}, "run_times": {"this_property": ["Our DFT code, r²SCAN single point with density of states (9 atoms, 324 k-points, 1,700-point k-mesh for the density of states): 47 s on 16 vCPUs (AMD EPYC)."]}}